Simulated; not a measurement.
{"formula": "RbBF4", "space_group": "Pnma", "property": "surface energy and band edges", "of": {"face": "(1 0 0)", "termination": "F (out of 3 F), with B at 1.26 Å, 2 F (out of 3 F) at 1.40 Å and F at 2.27 Å beneath it as cut"}, "method": {"name": "r²SCAN on a slab, with HSE06 for the band edges that are marked so", "program": "our DFT code", "known_error": "In our tests on ten faces, ionisation energies were on average 0.4 eV off in HSE06 and 0.8 in r²SCAN, and up to 1.1 and 1.7 too low (MgO), and seven faces' affinities 0.3 and 0.4 eV off on average, and up to 0.9 and 1.2; the surface energy is untested."}, "notes": ["The band edges are the crystal's own, and leave out the face's states in the gap.", "The cut isn't flat, but goes round some atoms.", "The cut breaks 25.0 Rb–F (2.89 to 3.36 Å) bonds per nm², for the two new faces together.", "The slab is bare and stoichiometric. A learned potential (PET-OMat) chose its cut and starting positions, from which r²SCAN relaxed it, with its middle held. A reconstruction may have been missed.", "The remaining notes are on the crystal's structure and ground state.", "The gap of a halide in r²SCAN is typically 25 to 35% too narrow, by our tests."], "caution": "Some of these results are doubtful; see the notes after them.", "values": {"surface_energy_J_per_m2": 0.24, "ionisation_energy_eV": 10.09, "electron_affinity_eV": 1.14, "ionisation_energy_hse06_eV": 11.27, "electron_affinity_hse06_eV": 0.95, "gap_at_face_eV": 8.34, "filled_surface_states_above_valence_top_eV": 0.6, "tensile_surface_stress_averaged_over_directions_N_per_m": 0.1, "outer_atoms_move_out_from_slab_middle_A": {"F": -0.71}}, "structure": {"cell": {"a": 9.089, "b": 5.514, "c": 7.246}, "sites": [["Rb", "4c", 0.1858, 0.25, 0.1601], ["B", "4c", 0.0617, 0.25, 0.6934], ["F", "4c", 0.173, 0.25, 0.5599], ["F", "4c", 0.4228, 0.25, 0.8882], ["F", "8d", 0.0772, 0.0428, 0.8057]], "relaxed_in": "r²SCAN", "starting_structure": "a calculated one from the Materials Project", "slab": {"atoms": 72, "thickness_A": 27.3, "surface_cell": {"a": 5.51, "b": 7.25, "gamma": 90.0}}}, "ground_state": {"method": "r²SCAN", "program": "our DFT code", "energy_above_hull_meV_per_atom": 0, "magnetic_order": "none"}, "notes_on_the_results": {"notes": ["Relaxing moves F atoms by up to 1.1 Å, so the values are of a face that has rearranged, and may no longer end as it was cut.", "The gap is wider than any in our tests, so the band edges may be off by more than in those.", "Another cut of this face gives 0.25 J/m².", "The remaining notes are on the crystal's structure and ground state.", "Only estimates put some other structures of this formula higher, so one may still be lower. They rest partly on a stored DFT result in ABINIT's r²SCAN, shifted by a fit to the scale of our DFT code's r²SCAN, and partly on a structure that a learned potential relaxed, and DFT didn't."]}, "run_times": {"this_property": ["The learned potential PET-OMat, first guess at the structure, which DFT may not use (24 atoms): 10 s on 4 vCPUs (AMD EPYC).", "The learned potential PET-OMat, screening and relaxations of candidate slabs, 4 runs: from 2.1 min (at most 128 atoms, 1 face) to 7.7 min (at most 128 atoms, 12 faces) on 16 vCPUs, summing to 19 min.", "Our DFT code, r²SCAN relaxation in a fixed cell, 8 runs (cell with vacuum): from 16 s (48 atoms, 6 k-points, 6 steps) to 89 s (120 atoms, 6 k-points, 7 steps) on 16 vCPUs, summing to 6.3 min.", "Our DFT code, r²SCAN single point, 10 runs (cell with vacuum): from 10 s (48 atoms, 6 k-points) to 43 s (120 atoms, 6 k-points) on 16 vCPUs, summing to 3.3 min.", "Our DFT code, r²SCAN single point, 5 runs: from 11 s (24 atoms, 42 k-points) to 41 s (48 atoms, 6 k-points, cell with vacuum) on 4 vCPUs (Intel Xeon), summing to 2.3 min.", "Our DFT code, r²SCAN single point with band energies, 4 runs (cell with vacuum): from 38 s (72 atoms, 12 k-points, bands at 18 k-points) to 97 s (120 atoms, 6 k-points, bands at 14 k-points) on 16 vCPUs, summing to 4.2 min.", "Our DFT code, r²SCAN single point with band energies, 2 runs (24 atoms, bands at 1 k-point): 10 s (18 k-points) and 24 s (24 k-points) on 4 vCPUs (Intel Xeon).", "Our DFT code, HSE06 single point with band energies (24 atoms, 18 k-points, bands at 3 k-points): 15 s on 16 vCPUs (AMD EPYC).", "Our DFT code, HSE06 single point, 4 runs (cell with vacuum): from 50 s (48 atoms, 6 k-points) to 66 s (72 atoms, 2 k-points) on 16 vCPUs, summing to 3.7 min.", "Together these used 10 vCPU-hours.", "These runs were for 4 cuts of its faces together."]}}